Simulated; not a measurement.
{"formula": "CaMg4V3O12", "space_group": "Cc", "property": "refractive index and optical absorption", "method": {"name": "r²SCAN+U by independent particles, moved to HSE06's gap, without excitons, local fields, phonons or spin–orbit coupling", "program": "dft", "known_error": "We have no test on magnets, and in our tests on 54 other crystals with direct gaps over 1.2 eV, it missed the refractive index measured below the gap by 3% on average."}, "notes": ["The onsets share the error of HSE06's gap. In our tests on seven magnetic oxides of Ti or V, HSE06's gap was 0.9 to 2.2 eV wider than the measured one.", "The remaining notes are on the crystal's structure and ground state.", "r²SCAN+U can choose the wrong magnetic order, or give one to a crystal that really has none.", "A U can give moments to a compound with one d electron that really has none, as it does the metal SrVO₃, and VO₂, whose ions really pair."], "caution": "Some of these results are doubtful; see the notes after them.", "structure": {"cell": {"a": 9.75, "b": 9.747, "c": 10.698, "beta": 116.22}, "sites": [["Ca", "4a", 0.0005, 0.131, 0.0004], ["Mg", "4a", 0.125, 0.3741, 0.2544], ["Mg", "4a", 0.1266, 0.131, 0.747], ["Mg", "4a", 0.2176, 0.3686, 0.9547], ["Mg", "4a", 0.2711, 0.1269, 0.5462], ["V", "4a", 0.3319, 0.1633, 0.2504], ["V", "4a", 0.4189, 0.4237, 0.75], ["V", "4a", 0.4948, 0.1213, 1.0005], ["O", "4a", 0.0202, 0.2667, 0.816], ["O", "4a", 0.0676, 0.4618, 0.4017], ["O", "4a", 0.0897, 0.0218, 0.3791], ["O", "4a", 0.1213, 0.2517, 0.59], ["O", "4a", 0.1974, 0.2803, 0.1197], ["O", "4a", 0.2288, 0.0086, 0.1775], ["O", "4a", 0.2859, 0.2324, 0.3873], ["O", "4a", 0.2899, 0.4696, 0.8126], ["O", "4a", 0.3216, 0.1986, 0.9086], ["O", "4a", 0.4043, 0.4733, 0.1145], ["O", "4a", 0.4399, 0.2625, 0.6946], ["O", "4a", 0.4664, 0.001, 0.6014]], "relaxed_in": "r²SCAN+U (U = 1 eV on V)", "starting_structure": "a guess, made by putting other elements into another crystal's structure, and relaxing or resizing it with learned potentials"}, "values": {"refractive_index_at_long_wavelengths": 1.94, "electronic_permittivity": 3.75, "refractive_index_at_589_nm": 1.98, "refractive_index_at_589_nm_by_polarisation": {"nearly perpendicular to the ab plane": 1.95, "along b": 2.0, "at 4° from a": 2.0}, "birefringence_at_long_wavelengths": 0.045, "birefringence_at_589_nm": 0.053, "abbe_number": null, "onset_of_direct_absorption_at_1_per_μm_eV": 2.73, "onset_above_band_gap_eV": 0.04, "onset_of_direct_absorption_at_10_per_μm_eV": 5.31, "direct_absorption_at_589_nm_per_μm": 0, "efficiency_of_an_ideal_solar_cell_0.5_μm_thick_by_direct_absorption_percent": 3.6}, "ground_state": {"method": "r²SCAN+U", "program": "dft", "energy_above_hull_meV_per_atom": 4, "magnetic_order": "ferromagnetic", "kind_of_order_is_decided_in_this_method": false}, "notes_on_the_results": {"notes": ["Every transition is moved up by 1.52 eV, which makes the least direct gap 2.73 eV, as in HSE06. The band gap in HSE06 is 2.69 eV, and without phonons nothing is absorbed between the two.", "The transition across r²SCAN+U's least direct gap, at Γ, is forbidden or nearly so: its Kane energy 2|p|²/m is under 0.01 eV. No transition at that point up to 3.0 eV higher has a mean Kane energy of 1 eV.", "Some polarisation reaches 1 per μm at 2.73 eV, and each has done so by 3.03 eV. But they don't all reach it at once until 3.50 eV.", "Up to 10 eV, the mean ε₂, smoothed by 0.1 eV, has peaks of 3.8 at 6.0 eV and 5.4 at 8.8 eV.", "The mean index rises by 0.0488 from 656 to 486 nm, for an Abbe number of 20.2, which doesn't count, since the crystal absorbs at or near those wavelengths.", "Sunlight (AM1.5G) offers 4.1 mA/cm² above the band gap of 2.69 eV, of which a film 500 nm thick on a mirror, with no reflection at its front, absorbs 1.6. With only the radiative loss of a perfect absorber with that gap, a film's efficiency would be 3.6%. That is as uncertain as the absorption near the edge.", "The shift exceeds the gap that it corrects, so the strength of the absorption near the edge is uncertain. Where that absorption is strong, the index is uncertain too, even at long wavelengths. In a magnet one shift for all transitions is crude, and those within an ion's own shell, which colour many such crystals, are missing.", "The remaining notes are on the crystal's structure and ground state.", "The magnetic order is undecided, since the lowest states are too close to rank with confidence."]}, "run_times": {"this_property": ["HSE06 single point with band energies (40 atoms, 18 k-points, bands at 4 k-points, spin-polarised): 2.7 min on 16 vCPUs (AMD EPYC).", "r²SCAN+U single point with independent-particle optics (40 atoms, 96 k-points, 48-point k-mesh for the optics, 307 bands, k·p interpolation between the k-points, spin-polarised): 2.8 min on 16 vCPUs (AMD EPYC).", "r²SCAN+U single point with independent-particle optics (40 atoms, 96 k-points, 1 k-point for the optics, 90 empty bands, spin-polarised): 3.0 min on 16 vCPUs (AMD EPYC).", "Together these used 2.3 vCPU-hours."]}}